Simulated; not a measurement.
{"material": "amorphous SiO₂/largely crystalline HfO₂ with an oxide layer of 75% Yb and 25% Ta", "family": "dipole layers between amorphous silica and largely crystalline hafnia", "design": {"dopant": "Yb", "codopant": "Ta", "share": 25}, "added_cations_1e14_per_cm2": {"Ta": 1.81, "Yb": 5.44}, "method": "Learned potentials made this structure. NEP89 quenched the two films, and PET-MAD relaxed them, and then, with every mass set to 25 u, melted the middle of the stack at 5000 K, held it at 3200 K for 4.5 ps, cooled it to 1400 K in 9 ps and then to 100 K, and relaxed it. r²SCAN in VASP at 420 eV (PAW, Γ point, dipole correction) then relaxed it for up to 12 steps, towards 0.12 eV/Å. Atoms tagged 0 stayed where the potentials put them, and those tagged 2 moved as one body. A threshold shift is the vacuum step of a blank, which is the same stack with a layer of HfO₂, less this stack's. The learned potential is poor for open 4f shells, so it melted Lu in place of Yb, and only the DFT relaxation tells the two apart. There Yb is trivalent, with its 4f electrons held in the core, so their levels are left out of the gap. Our DFT code has no PAW file of Eu, Gd or Yb with 4f in the core, so VASP calculated these cells. The undoped ones are our DFT code's.", "check_against_measurements": "This method missed its check: for six elements, differences between mean shifts were 0.32 V off, where 0.25 was allowed and predicting no change gives 0.44. That supports a large change's direction, and not its size. The other quantities are unchecked. No measured shift was compared for Yb.", "limits": "There is no silicon channel, gate metal or fixed charge, and the layer was put at the interface by hand. The potentials have no explicit long-range electrostatics. PET-MAD's energies favour large dipoles more than r²SCAN's do, so it probably exaggerates differences between layers. The slab's free faces can set its gap. The melt's height is fixed by an assumed volume for each oxide, which the added thickness mostly repeats.", "note": "This is one small glass. Its step scatters from glass to glass by 0.6 to 1.2 V, depending on the layer, so only the mean of many is a prediction. A state's shares are of its weight inside VASP's PAW spheres, and another division would give other shares.", "zero_of_the_shifts": "The blank only adds HfO₂ to HfO₂, which should shift nothing, yet its vacuum step lies 0.26 ± 0.05 V from that of the stack with no layer, for an unknown cause. So the zero of these shifts is unsure by about that much, and those from the blank were mostly more negative than the measured ones.", "threshold_shift_of_all_cells_V": {"mean": 0.003, "standard_error": 0.075, "cells": 128, "mean_from_the_stack_with_no_layer": 0.268}, "r2SCAN": {"vacuum_step_hafnia_less_silica_eV": -2.391, "slab_gap_eV": 3.929, "highest_filled_state_shares": {"Si": 0.01, "O": 0.96, "Hf": 0.0, "Yb": 0.03, "Ta": 0.0}, "lowest_empty_state_shares": {"Si": 0.0, "O": 0.15, "Hf": 0.08, "Yb": 0.11, "Ta": 0.66}, "threshold_shift_V": 0.596, "largest_force_left_eV_per_angstrom": 0.302, "dopants": {"Ta": {"effective_coordination_number": 4.62, "oxygen_bond_angstrom": 1.934, "share_of_its_oxygens_on_Si": 0.1, "share_of_its_oxygens_on_Hf": 0.5}, "Yb": {"effective_coordination_number": 5.37, "oxygen_bond_angstrom": 2.199, "share_of_its_oxygens_on_Si": 0.41, "share_of_its_oxygens_on_Hf": 0.59}}, "Si_O_Si_bridges": 40, "oxygens_on_one_Si": 16, "O_O_bonds": 0}, "structure_from_the_learned_potentials": {"cell_angstrom": [10.5, 10.5, 29.0], "elements": "Si O O Si O O Si O O O O O O O O O O O Si Si O Si O O O O Si Si O O Si O O Si Si O Si O Si Si O O O O Si Si O O O O O O O Si Si O O O Si Si Si O O Si O O O Si O O O Si O O O O Hf O O O O Hf O O O O Hf O O O O O O Hf O Hf O O Hf O O O O Hf Hf Hf Hf Hf O Hf Hf Hf Hf O Hf Hf Hf O Hf O O O O Hf O Hf O O O O O O O O O O Hf O O Hf O Hf O O O O Yb O O O O Yb O Yb O Yb Yb O O Ta O O Ta O Yb O", "tags": "0010011010001101100100001001101110110010011110000110110111001001011101011112112111121122221212222122122211212111212211221112211122121222112221121111111111111111111111", "positions_angstrom": [[9.808, 4.388, 6.016], [6.827, 3.411, 7.81], [9.818, 6.633, 12.022], [0.954, 9.727, 6.464], [6.502, 7.398, 5.468], [4.603, 6.159, 9.903], [3.604, 4.901, 9.403], [2.878, 5.903, 8.372], [8.766, 7.505, 9.772], [0.759, 0.532, 5.478], [5.803, 4.938, 6.02], [9.678, 7.114, 7.472], [2.704, 2.621, 16.282], [2.852, 3.924, 10.486], [9.866, 4.404, 7.631], [3.314, 8.417, 9.401], [9.277, 0.413, 9.593], [4.779, 7.23, 7.305], [6.358, 0.833, 6.452], [8.0, 2.027, 13.09], [8.28, 4.0, 5.622], [10.03, 7.358, 5.908], [0.396, 3.266, 5.524], [7.738, 0.859, 7.35], [5.992, 4.138, 10.499], [0.888, 8.255, 5.782], [6.811, 3.658, 6.214], [10.166, 6.953, 10.51], [2.291, 9.894, 11.587], [4.859, 0.7, 7.168], [9.827, 4.354, 9.246], [3.063, 7.448, 11.854], [7.183, 6.01, 13.592], [3.263, 0.778, 7.602], [7.06, 3.662, 9.418], [2.86, 5.202, 16.529], [3.914, 7.117, 8.648], [10.159, 9.804, 7.486], [4.928, 2.249, 12.726], [6.037, 6.415, 6.663], [4.265, 3.652, 8.629], [9.718, 8.496, 16.511], [4.331, 1.93, 11.243], [10.113, 2.936, 10.044], [3.944, 7.614, 13.203], [0.844, 1.93, 6.329], [7.196, 6.24, 7.822], [6.655, 10.052, 5.471], [10.175, 5.834, 5.342], [4.829, 3.78, 13.132], [0.21, 5.567, 9.812], [2.39, 1.992, 6.892], [0.886, 8.009, 10.346], [3.714, 2.585, 9.899], [7.415, 8.677, 5.865], [0.68, 0.99, 14.398], [8.297, 4.694, 9.643], [3.207, 1.231, 9.158], [9.21, 0.554, 7.997], [8.287, 7.394, 8.24], [9.04, 1.757, 10.456], [6.299, 2.237, 5.607], [8.869, 8.301, 5.221], [2.361, 8.517, 10.789], [10.222, 1.77, 7.528], [5.551, 7.619, 12.772], [9.015, 1.3, 12.012], [2.775, 3.876, 17.386], [7.6, 8.695, 7.507], [7.57, 2.223, 9.984], [2.43, 9.941, 7.132], [6.686, 7.513, 14.063], [5.875, 7.442, 15.465], [6.554, 8.091, 19.229], [6.153, 5.568, 20.094], [6.212, 9.16, 23.768], [7.99, 6.694, 19.636], [2.736, 6.261, 19.868], [2.714, 9.162, 23.77], [9.766, 2.949, 19.645], [1.09, 0.881, 18.001], [2.685, 9.881, 18.017], [2.732, 2.965, 20.362], [4.459, 6.757, 21.766], [0.826, 8.679, 14.48], [10.474, 5.99, 15.071], [4.457, 2.759, 23.342], [9.71, 6.721, 23.727], [0.96, 9.481, 21.957], [2.71, 3.907, 23.779], [4.228, 8.658, 18.548], [6.208, 1.466, 23.713], [6.246, 2.889, 19.62], [2.711, 0.096, 22.236], [0.953, 1.511, 21.757], [6.212, 0.097, 22.24], [4.456, 1.506, 21.756], [5.059, 5.986, 17.739], [9.712, 0.101, 22.243], [9.712, 9.164, 23.775], [9.77, 5.585, 20.094], [4.462, 9.479, 21.951], [7.961, 1.51, 21.761], [4.462, 8.013, 23.346], [1.107, 2.037, 19.761], [8.106, 1.809, 19.682], [0.958, 2.759, 23.347], [4.632, 6.862, 19.523], [6.205, 3.908, 23.77], [0.791, 6.977, 19.594], [7.624, 1.454, 16.414], [6.225, 4.177, 18.048], [7.963, 8.013, 23.347], [2.727, 0.134, 16.077], [6.209, 5.347, 22.246], [2.709, 5.348, 22.252], [4.045, 6.755, 16.033], [8.187, 1.198, 14.491], [0.961, 8.015, 23.352], [9.709, 1.468, 23.717], [0.442, 6.314, 17.733], [2.724, 0.404, 19.996], [9.626, 0.599, 16.469], [9.711, 5.351, 22.253], [7.964, 6.759, 21.765], [4.408, 1.358, 15.925], [9.702, 0.463, 20.131], [7.818, 0.317, 18.223], [7.961, 4.233, 21.96], [7.965, 9.482, 21.954], [9.414, 8.061, 19.513], [2.711, 6.72, 23.723], [8.028, 2.902, 17.786], [2.706, 1.466, 23.708], [0.96, 4.234, 21.965], [6.214, 6.717, 23.717], [5.963, 9.844, 18.418], [10.329, 3.186, 16.136], [4.456, 4.23, 21.955], [7.959, 2.761, 23.347], [9.708, 3.91, 23.779], [4.32, 1.986, 19.766], [4.346, 0.786, 18.05], [0.957, 6.762, 21.769], [4.121, 1.334, 13.893], [2.494, 7.93, 16.593], [2.314, 10.241, 13.653], [6.46, 1.73, 12.715], [6.052, 0.356, 20.11], [1.427, 3.627, 18.266], [4.142, 3.553, 18.248], [9.474, 9.772, 14.647], [5.925, 2.777, 16.369], [9.198, 5.43, 13.506], [7.884, 8.56, 14.065], [5.638, 5.346, 12.129], [9.833, 4.382, 17.948], [3.729, 8.844, 14.177], [1.246, 8.794, 18.833], [0.815, 1.669, 16.12], [3.786, 6.259, 14.088], [7.868, 5.456, 18.042], [0.657, 7.409, 15.997], [6.069, 0.118, 16.355], [9.845, 9.777, 18.34], [8.43, 3.546, 13.192]]}, "structure_after_r2SCAN": {"cell_angstrom": [10.5, 10.5, 29.0], "elements": "Si O O Si O O Si O O O O O O O O O O O Si Si O Si O O O O Si Si O O Si O O Si Si O Si O Si Si O O O O Si Si O O O O O O O Si Si O O O Si Si Si O O Si O O O Si O O O Si O O O O Hf O O O O Hf O O O O Hf O O O O O O Hf O Hf O O Hf O O O O Hf Hf Hf Hf Hf O Hf Hf Hf Hf O Hf Hf Hf O Hf O O O O Hf O Hf O O O O O O O O O O Hf O O Hf O Hf O O O O Yb O O O O Yb O Yb O Yb Yb O O Ta O O Ta O Yb O", "tags": "0010011010001101100100001001101110110010011110000110110111001001011101011112112111121122221212222122122211212111212211221112211122121222112221121111111111111111111111", "positions_angstrom": [[9.808, 4.388, 6.016], [6.827, 3.411, 7.81], [9.836, 6.62, 12.036], [0.954, 9.727, 6.464], [6.502, 7.398, 5.468], [4.652, 6.185, 9.846], [3.635, 4.929, 9.416], [2.878, 5.903, 8.372], [8.766, 7.549, 9.778], [0.759, 0.532, 5.478], [5.803, 4.938, 6.02], [9.678, 7.114, 7.472], [2.622, 3.194, 15.799], [2.791, 3.951, 10.436], [9.866, 4.404, 7.631], [3.292, 8.448, 9.334], [9.318, 0.463, 9.61], [4.779, 7.23, 7.305], [6.358, 0.833, 6.452], [7.848, 2.284, 12.816], [8.28, 4.0, 5.622], [10.03, 7.358, 5.908], [0.396, 3.266, 5.524], [7.738, 0.859, 7.35], [5.999, 4.176, 10.522], [0.888, 8.255, 5.782], [6.811, 3.658, 6.214], [10.164, 7.008, 10.523], [2.399, 9.911, 11.568], [4.859, 0.7, 7.168], [9.849, 4.433, 9.23], [3.126, 7.42, 11.699], [7.407, 6.324, 13.758], [3.263, 0.778, 7.602], [7.061, 3.727, 9.409], [2.701, 5.835, 16.094], [3.914, 7.117, 8.648], [10.159, 9.804, 7.486], [4.959, 2.171, 12.576], [6.037, 6.415, 6.663], [4.265, 3.652, 8.629], [9.754, 9.182, 16.324], [4.258, 1.972, 11.158], [10.199, 3.017, 9.999], [4.146, 7.6, 12.919], [0.844, 1.93, 6.329], [7.196, 6.24, 7.822], [6.655, 10.052, 5.471], [10.175, 5.834, 5.342], [4.976, 3.622, 13.248], [0.218, 5.653, 9.793], [2.39, 1.992, 6.892], [0.864, 8.093, 10.392], [3.626, 2.614, 9.83], [7.415, 8.677, 5.865], [0.766, 1.418, 14.208], [8.314, 4.748, 9.639], [3.135, 1.232, 9.146], [9.21, 0.554, 7.997], [8.287, 7.394, 8.24], [9.121, 1.858, 10.39], [6.299, 2.237, 5.607], [8.869, 8.301, 5.221], [2.382, 8.55, 10.736], [10.222, 1.77, 7.528], [5.753, 7.812, 12.57], [9.095, 1.593, 12.005], [2.667, 4.473, 16.898], [7.6, 8.695, 7.507], [7.637, 2.3, 9.963], [2.43, 9.941, 7.132], [6.817, 7.856, 13.923], [5.912, 7.903, 15.27], [6.501, 8.822, 18.862], [6.061, 6.389, 19.846], [6.109, 10.019, 23.467], [7.884, 7.422, 19.332], [2.632, 6.956, 19.666], [2.611, 10.022, 23.469], [9.699, 3.742, 19.276], [1.052, 1.549, 17.655], [2.626, 10.567, 17.794], [2.592, 3.768, 19.919], [4.356, 7.616, 21.465], [0.74, 9.116, 14.246], [10.323, 6.508, 15.098], [4.354, 3.618, 23.041], [9.607, 7.58, 23.426], [0.858, 10.341, 21.656], [2.608, 4.767, 23.479], [4.145, 9.431, 18.464], [6.105, 2.325, 23.412], [6.14, 3.677, 19.255], [2.608, 0.956, 21.936], [0.85, 2.37, 21.456], [6.11, 0.956, 21.939], [4.354, 2.366, 21.455], [4.901, 6.647, 17.479], [9.609, 0.96, 21.942], [9.609, 10.024, 23.474], [9.645, 6.359, 19.843], [4.359, 10.339, 21.65], [7.858, 2.369, 21.46], [4.359, 8.872, 23.046], [0.996, 2.766, 19.413], [8.04, 2.623, 19.378], [0.855, 3.618, 23.046], [4.502, 7.577, 19.231], [6.102, 4.767, 23.469], [0.68, 7.731, 19.37], [7.539, 2.11, 16.185], [6.126, 4.865, 17.656], [7.86, 8.872, 23.046], [2.855, 0.573, 15.847], [6.106, 6.207, 21.945], [2.606, 6.208, 21.951], [4.019, 7.309, 15.663], [8.105, 1.732, 14.315], [0.858, 8.874, 23.051], [9.606, 2.328, 23.416], [0.401, 6.953, 17.581], [2.617, 1.206, 19.728], [9.542, 1.283, 16.23], [9.608, 6.21, 21.952], [7.861, 7.618, 21.464], [4.349, 1.944, 15.648], [9.646, 1.294, 19.838], [7.746, 1.075, 18.013], [7.858, 5.092, 21.659], [7.862, 10.341, 21.654], [9.315, 8.795, 19.221], [2.608, 7.579, 23.422], [7.977, 3.631, 17.454], [2.604, 2.325, 23.407], [0.857, 5.094, 21.664], [6.111, 7.577, 23.416], [5.882, 10.591, 18.198], [10.081, 3.834, 15.479], [4.353, 5.09, 21.654], [7.856, 3.621, 23.046], [9.605, 4.769, 23.478], [4.207, 2.767, 19.441], [4.258, 1.509, 17.783], [0.854, 7.621, 21.468], [4.171, 1.278, 13.729], [2.475, 8.485, 16.435], [2.413, 10.368, 13.601], [6.46, 1.603, 12.397], [5.957, 1.171, 19.843], [1.252, 4.147, 17.666], [4.013, 4.196, 17.798], [9.436, 10.299, 14.414], [5.876, 3.41, 16.1], [9.306, 5.448, 13.583], [7.921, 9.005, 13.852], [6.024, 5.163, 12.382], [9.728, 5.116, 17.528], [3.659, 8.694, 14.012], [1.169, 9.522, 18.617], [0.667, 2.357, 15.786], [4.216, 6.27, 13.857], [7.755, 6.156, 17.754], [0.637, 7.984, 15.852], [6.019, 0.755, 16.161], [9.786, 10.511, 18.098], [7.896, 3.904, 12.798]]}, "run_times": ["melt and quench of 2 cells with the learned potential PET-MAD, 64 runs (166 atoms): 2,061 to 5,567 s each on 4 vCPUs (AMD EPYC, Intel Xeon).", "r²SCAN relaxation in VASP, 128 runs (166 atoms): 935 to 7,889 s each on 16 vCPUs (AMD EPYC, Intel Xeon).", "HSE06 single point in VASP, 4 runs (166 atoms): 1,552 to 1,945 s each on 16 vCPUs (AMD EPYC)."]}